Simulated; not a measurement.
{"formula": "C13H10BrN5O8", "space_group": "P1", "property": "spin–orbit splittings at the band edges", "method": {"name": "r²SCAN with spin–orbit coupling", "program": "dft", "known_error": "In our tests on 11 semiconductors with no atom heavier than tellurium, r²SCAN's split-off energies were typically 5% under the measured ones (in Carrier and Wei, arXiv:cond-mat/0403409), while its gaps are usually too narrow, and its spin splittings have had only one test against measurement (Sakano et al., arXiv:1205.3005)."}, "notes": ["The bands, and so the gap, were made self-consistent with spin–orbit coupling, with no atom moved.", "Coordinates of k are in the reciprocal axes of the conventional cell.", "The remaining notes are on the crystal's structure and ground state.", "In a crystal of molecules, the gap in r²SCAN+rVV10 was typically 35 to 45% narrower than by G₀W₀ in our tests."], "caution": "The crystal's structure or ground state is in some doubt; see the notes after the results.", "structure": {"cell": {"a": 4.655, "b": 6.941, "c": 12.134, "alpha": 91.05, "beta": 94.6, "gamma": 100.18}, "sites": [["C", "1a", 0, 0, 0], ["C", "1a", -0.0043, 0.4297, 0.1846], ["C", "1a", 0.046, 0.499, 0.7836], ["C", "1a", 0.0702, 0.3586, 0.7031], ["C", "1a", 0.2077, 0.6103, 0.3606], ["C", "1a", 0.1797, 0.4478, 0.2801], ["C", "1a", 0.7163, 0.627, 0.6554], ["C", "1a", 0.8054, 0.7855, 0.8402], ["C", "1a", 0.821, 0.7244, 0.2369], ["C", "1a", 0.8189, 0.5682, 0.1627], ["C", "1a", 0.8642, 0.6347, 0.7594], ["C", "1a", 0.9191, 0.3562, 0.5998], ["C", "1a", 1.0032, 0.7417, 0.3325], ["H", "1a", -0.0141, 0.3067, 0.1279], ["H", "1a", 0.1629, 0.4986, 0.8646], ["H", "1a", 0.2144, 0.807, 0.9148], ["H", "1a", 0.1208, 0.1391, -0.0265], ["H", "1a", 0.5708, 0.7262, 0.6299], ["H", "1a", 0.6271, 0.4931, 0.505], ["H", "1a", 0.6787, 0.8302, 0.2208], ["H", "1a", 0.7721, 0.0131, 1.0059], ["H", "1a", 0.9241, 0.2498, 0.5336], ["H", "1a", 1.0999, 0.9683, 0.0803], ["O", "1a", 0.3938, 0.641, 0.4411], ["O", "1a", 0.3795, 0.1888, 0.2198], ["O", "1a", 0.4487, 0.6602, 0.0515], ["O", "1a", 0.5702, 0.8458, 0.8286], ["O", "1a", 0.466, 0.2802, 0.3923], ["O", "1a", 0.6357, 0.414, -0.004], ["O", "1a", 0.8896, 0.0431, 0.3712], ["O", "1a", 1.0556, 0.886, 0.5074], ["N", "1a", 0.0144, 0.8435, 0.9215], ["N", "1a", 0.3535, 0.2968, 0.2986], ["N", "1a", 0.6237, 0.5458, 0.0641], ["N", "1a", 0.7498, 0.4913, 0.5804], ["N", "1a", 0.9843, 0.9013, 0.4089], ["Br", "1a", 0.2962, 0.165, 0.7368]], "relaxed_in": "r²SCAN+rVV10", "starting_structure": "a measured one from the Crystallography Open Database"}, "values": {"r²SCAN_gap_without_the_coupling_eV": 2.11, "r²SCAN_gap_with_the_coupling_eV": 2.11, "valence_top_at": "near k = (−0.5, 0.5, 0.04)", "conduction_bottom_at": "near k = (−0.5, 0.5, 0.04)", "valence_spin_splitting_meV": 0, "valence_spin_splitting_coefficient_α_eV_Å": "under 0.05", "conduction_spin_splitting_meV": 0, "conduction_spin_splitting_coefficient_α_eV_Å": "under 0.05"}, "ground_state": {"method": "r²SCAN+rVV10", "program": "dft", "energy_above_hull_meV_per_atom": 483, "magnetic_order": "none"}, "notes_on_the_results": {"notes": ["Without the coupling, neither edge is a threefold level that lies clear of the other bands, so no split-off energy is given.", "Spins at the valence edge: the band's two branches lie within 1 meV of each other. Near the zone-boundary point k = (0.5, −0.5, 0) they have no splitting that is linear in k, or one with a coefficient under 0.05 eV Å. The fit gives about 0.014, which is too small to be resolved here.", "Spins at the conduction edge: the band's two branches lie within 1 meV of each other. Near the zone-boundary point k = (0.5, −0.5, 0) they have no splitting that is linear in k, or one with a coefficient under 0.05 eV Å.", "The remaining notes are on the crystal's structure and ground state.", "The crystal's relaxation moved far from the starting structure.", "Its volume ends 7% smaller than in the measured structure from which it began. The calculation leaves out thermal and zero-point expansion."]}, "run_times": {"this_property": ["r²SCAN single point, 2 runs (37 atoms): 9 s (30 k-points) and 23 s (112 k-points) on 16 vCPUs (AMD EPYC).", "r²SCAN single point with band energies, 3 runs (37 atoms, 30 k-points): from 10 s (bands at 15 k-points) to 30 s (bands at 131 k-points) on 16 vCPUs (AMD EPYC), summing to 55 s.", "r²SCAN+SOC single point with band energies (37 atoms, 30 k-points, with a search for the band edges over many further k-points): 2.0 min on 16 vCPUs (AMD EPYC).", "Together these used 55 vCPU-minutes."]}}